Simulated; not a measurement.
{"formula": "Mg8Pt2Zn", "space_group": "Immm", "property": "electric field gradients and quadrupole couplings", "method": {"name": "r²SCAN", "program": "our DFT code", "known_error": "In our tests on 74 crystals, 83 quadrupole couplings of various elements lay typically 10% from the measured ones, and within 25% four times in five, though small ones can be far off."}, "notes": ["The gradients are for atoms at rest. Vzz is the tensor's principal value of largest size. A coupling is the size of eQVzz/h, for the isotope's tabulated quadrupole moment Q (Stone, IAEA, INDC(NDS)-0833, 2021). A site's number counts its element's sites in the structure's order. The gradients are calculated with harder PAW data than usual, which can change the gradients at elements other than Pt by about a tenth.", "Spin–orbit coupling is left out, which can move the gradients at and beside Pt. In our tests it moved some heavy elements' by next to nothing, and Bi's in Bi₂Se₃ by over half.", "The gradient at Pt is what is left of large parts that cancel. In our repeats of gradients over 0.3 × 10²¹ V/m² that passed our other checks, our DFT code's and VASP's sizes differed by over a quarter at 3 of 36 sites of Pd and 12 of 55 of Pt."], "caution": "Some of these results are doubtful; see the notes after them.", "structure": {"cell": {"a": 4.427, "b": 7.353, "c": 12.602}, "sites": [["Mg", "4g", 0, 0.313, 0], ["Mg", "4i", 0, 0, 0.1484], ["Mg", "8l", 0, 0.216, 0.3384], ["Pt", "4j", 0.5, 0, 0.3084], ["Zn", "2b", 0, 0.5, 0.5]], "relaxed_in": "r²SCAN", "starting_structure": "a calculated one from the Alexandria database"}, "values": {"sites": {"Mg1": {"Vzz_1e21_V_per_m2": -1.79, "asymmetry": 0.72, "isotope": "25Mg", "quadrupole_coupling_size_MHz": 8.61, "highest_NQR_line_MHz": 2.39}, "Mg2": {"Vzz_1e21_V_per_m2": 1.08, "asymmetry": 0.43, "isotope": "25Mg", "quadrupole_coupling_size_MHz": 5.17, "highest_NQR_line_MHz": 1.5}, "Mg3": {"Vzz_1e21_V_per_m2": 1.09, "asymmetry": 0.24, "isotope": "25Mg", "quadrupole_coupling_size_MHz": 5.26, "highest_NQR_line_MHz": 1.56}, "Zn": {"Vzz_1e21_V_per_m2": 3.81, "asymmetry": 0.58, "isotope": "67Zn", "quadrupole_coupling_size_MHz": 11.2, "highest_NQR_line_MHz": 3.19}}}, "ground_state": {"method": "r²SCAN", "program": "our DFT code", "energy_above_hull_meV_per_atom": 37, "magnetic_order": "none"}, "notes_on_the_results": {"notes": ["At Pt, a coarser mesh of k-points changes the gradient by 24%.", "By Löwdin's projections, Pt's d orbitals hold 9.52 electrons, and dxy + dx²−y² − (dxz + dyz)/2 − dz² is +0.01, with z along the axis of Vzz. These counts move charge from anions to cations, so they compare only between sites with like neighbours, and to about 0.03 electron. A positive imbalance makes Vzz more positive, but uneven p orbitals, which aren't counted, often outweigh it.", "At Mg1, Mg2, Mg3 and Zn, a coarser mesh of k-points may change the gradient by up to a quarter, or by 0.04 × 10²¹ V/m² where it is small."]}, "run_times": {"this_property": ["Our DFT code, r²SCAN single point with electric field gradients, 2 runs (11 atoms, 800 eV cutoff): 18 s (480 k-points) and 32 s (960 k-points) on 16 vCPUs (AMD EPYC).", "Our DFT code, r²SCAN single point (11 atoms, 480 k-points): 12 s on 16 vCPUs (AMD EPYC).", "Together these used 17 vCPU-minutes."]}}